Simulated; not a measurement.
{"formula": "Cd4Be3Si3O12Se", "space_group": "P-43n", "property": "large polarons", "method": {"name": "r²SCAN, by Fröhlich's model and Feynman's solution of it, from the band masses, the Born charges and the vibrations at Γ", "program": "dft", "known_error": "In our tests on six simple semiconductors and halides, the electrons' coupling lay within 20% of the value that follows from measurements in five (listed by Devreese, arXiv:cond-mat/0004497) and was half of it in CuCl (whose measured phonon we took from memory), and holes, edges of d or f bands and compounds of Pb, Bi or Po weren't tested."}, "notes": ["Spin–orbit coupling is left out. Where an edge is made of the levels of Se, other than s levels, it can change that carrier's mass severalfold, and the other values change with the mass.", "Masses are in electron masses, at the polar phonons' energy from each band edge, and α is the Fröhlich coupling. The model leaves out short-range forces, which can trap a carrier whatever its α.", "The remaining notes are on the crystal's structure and ground state.", "The gap in r²SCAN is typically 20 to 30% too narrow, by our tests."], "structure": {"cell": {"a": 8.516}, "sites": [["Cd", "8e", 0.1767, 0.1767, 0.1767], ["Be", "6c", 0.25, 0.5, 0], ["Si", "6d", 0.25, 0, 0.5], ["O", "24i", 0.0679, 0.3552, 0.645], ["Se", "2a", 0, 0, 0]], "relaxed_in": "r²SCAN", "starting_structure": "a calculated one from the Materials Project"}, "values": {"electron_frohlich_coupling": 2.01, "electron_polaron_binding_meV": 108, "electron_polaron_mass_m_e": 0.62, "hole_frohlich_coupling": null, "hole_polaron_binding_meV": null, "hole_polaron_mass_m_e": null, "mean_longitudinal_polar_phonon_meV": 52}, "ground_state": {"method": "r²SCAN", "program": "dft", "energy_above_hull_meV_per_atom": 0, "magnetic_order": "none"}, "notes_on_the_results": {"notes": ["ε∞ is 3.26 and ε₀ is 7.69, and 1/ε∞ − 1/ε₀, as a mean over directions, is 0.177. The longitudinal polar modes that screen most lie between 16 and 125 meV. One mean stands for them only roughly.", "Electrons, at Γ: the conductivity mass is 0.42, and α uses ⟨√m⟩² = 0.41. Summed over the polar modes, α is 2.01, and with a mean phonon of 52 meV the length √(ħ/2mω) is 13.3 Å. The polaron is bound by 108 meV, and its mass is 0.62.", "Holes, at M: the conductivity mass is 8.3, and α uses ⟨√m⟩² = 8.8. Summed over the polar modes, α is 9.31, and with a mean phonon of 52 meV the length √(ħ/2mω) is 2.9 Å. The polaron is bound by 628 meV, and its mass is 760. With the band's anisotropy, the coupling adds to the polaron's mass, to first order, as α = 10.46 would in a round band. By direction and band, the masses run from about 2.9 to 17 or more, so one mass stands for them only roughly. The polaron's binding and mass are unsure, since so strongly coupled a carrier may well trap itself and hop, which a large polaron's model doesn't describe. None of these numbers for the holes counts as a value, since in r²SCAN another valley at Γ, or a flat stretch of the band, lies within 0.05 eV of their edge, and the model leaves that out.", "Each band within 0.12 eV of an edge is calculated out to 0.4 Å⁻¹ from it, and interpolated smoothly between the calculated directions. The conductivity mass is from the carriers' mean squared speed in those bands, by Boltzmann's weights. Their kT is set to two fifths of the phonons' energy, so that a parabolic band's current would be carried at that energy.", "For the coupling and the range of masses, a band is taken as a parabola in each direction, which understates α and the polaron's mass where it flattens further out. Where it doesn't reach the phonons' energy, the parabola is fitted where it comes nearest to that, and is rough. In the coupling, a split-off band counts by its Boltzmann factor at 300 K, or is left out if it's over 0.04 eV away and flat in some direction. A polaron's mass is the conductivity mass times the factor that Feynman's whole solution gives for the ellipsoid that best fits its band."]}, "run_times": {"this_property": ["r²SCAN DFPT Γ-point phonons, permittivity and Born charges with their ground state (46 atoms, 3×3×3 k-mesh, further k-points of its own for the field's response): 8.3 min on 4 vCPUs (Intel Xeon 6975P-C).", "r²SCAN single point with band energies, 2 runs (46 atoms, 3×3×3 k-mesh, bands at 49 k-points): 68 s to 2.8 min each on 16 vCPUs (Intel Xeon).", "r²SCAN single point with band energies, 2 runs (46 atoms, 3×3×3 k-mesh, bands at 3 k-points): 30 to 75 s each on 4 vCPUs (Intel Xeon).", "Together these used 1.7 vCPU-hours."]}}